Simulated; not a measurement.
{"formula": "TiCo2Pt", "space_group": "P4/mmm", "property": "orbital make-up of the electronic states", "method": {"name": "r²SCAN, with Löwdin's projections of the states", "program": "our DFT code", "known_error": "In our tests on 61 crystals, our DFT code and VASP agreed within 0.05 eV on a centre and 1 point on a share nine times in ten, but another choice of orbitals often changes a share by 10 to 60% of itself, and typically moves a centre by 0.1 eV, or by 0.3 for an early metal's d and 0.7 for a metal's p."}, "notes": ["Our DFT code projects the states on free atoms' orbitals, made orthogonal by Löwdin's method, and our own script averages over energy, so counts and shares are approximate.", "A shell's centre is the mean energy of the middle 80% of its filled states, over all its element's atoms, and its marks are the means around their 10% and 90% points. Its count includes its share of the bonds, so a formally empty shell has one too.", "Energies are from the Fermi level, and states are counted down to −12 eV, or −17 for Ti 3d. A shell may have gaps between its marks, so its centre is a mean and needn't be a level. Weight in a distant band can pull a mark far out, and the centre too.", "Densities of states are of both spins, and are converged to about 5%, except beside narrow peaks and in dips. Those at the Fermi level are averaged over about 0.1 eV, so beside a steep edge they take in its tail.", "The rest of the states lies in shells that aren't named, such as most elements' outer s, or in no orbital, as between the atoms. Most metals' empty p shells aren't projected on, so their neighbours' counts and shares take in part of that weight.", "These states are calculated without spin–orbit coupling, which would split Pt 5d.", "The remaining notes are on the crystal's structure and ground state.", "r²SCAN puts the magnetic metals Cr, Fe and Co too low in energy beside many of their compounds, so one that has been made can seem unstable, most of all where that element is among its competing phases.", "r²SCAN can give a metal moments that are too large, or that the real one lacks, and can choose the wrong order."], "structure": {"cell": {"a": 3.692, "c": 3.787}, "sites": [["Ti", "1a", 0, 0, 0], ["Co", "2e", 0, 0.5, 0.5], ["Pt", "1c", 0.5, 0.5, 0]], "relaxed_in": "r²SCAN", "starting_structure": "a calculated one from the Alexandria database"}, "values": {"filled_shells": {"Ti 3d": {"electrons_per_atom": 2.9, "centre_eV": -2.75, "lower_mark_eV": -5.5, "upper_mark_eV": -0.7}, "Co 3d": {"electrons_per_atom": 7.8, "centre_eV": -2.18, "lower_mark_eV": -4.4, "upper_mark_eV": -0.7}, "Pt 5d": {"electrons_per_atom": 8.9, "centre_eV": -4.33, "lower_mark_eV": -5.7, "upper_mark_eV": -1.7}}, "states_at_the_fermi_level_per_eV_per_atom": 0.56, "mean_states_per_eV_per_atom_in_ranges_from_the_fermi_level": {"−1.5 to 0 eV": 1.2, "−0.3 to 0 eV": 0.64, "0 to 0.3 eV": 0.38, "0 to 1.5 eV": 0.89}, "shares_at_the_fermi_level_percent": {"Co 3d": 72, "Ti 3d": 13, "Pt 5d": 5, "the rest": 10}, "states_at_the_fermi_level_per_eV_per_atom_of_its_element": {"Ti 3d": 0.3, "Co 3d": 0.8, "Pt 5d": 0.11}}, "ground_state": {"method": "r²SCAN", "program": "our DFT code", "energy_above_hull_meV_per_atom": 10, "magnetic_order": "ferrimagnetic"}, "notes_on_the_results": {"notes": ["Within 1.5 eV of the Fermi level the density of states, per eV and atom and averaged over about 0.1 eV, is highest (1.98) at −1.40 eV. Within 1.5 eV of the Fermi level it is lowest (0.31) at +0.25 eV."]}, "run_times": {"this_property": ["Our DFT code, r²SCAN single point with density of states (4 atoms, 900 k-points, 5,508-point k-mesh for the density of states, spin-polarised): 60 s on 4 vCPUs (AMD EPYC)."]}}